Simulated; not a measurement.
{"property": "binding of a point defect to a dislocation", "host": "AlAs", "host_structure": "zinc-blende", "dislocation": "perfect 60° dislocation", "burgers_vector": "1/2⟨110⟩, 4.02 Å long", "line": "⟨110⟩", "glide_plane": "{111}", "core": "Al core", "form": "glide set, with a 5/7 ring and a single period (rings as seen along the line)", "defect": "B in place of Al", "series": ["Substitutes for Al, and its vacancy, at the perfect 60° dislocation (Al core) in AlAs, by defect", "B in place of Al at the dislocations of AlAs, by dislocation"], "definition": "The defect's energy in the perfect crystal less that at its best place found at the core, each over the same cell without it, so that a positive value means attraction. The defect is defined by the atoms added and removed, and may take any shape. The main value has the Fermi level at the middle of each method's own gap, and on each side the charge that HSE06 makes stable there, among those found. The cores' own bands keep their filling.", "cell": "A periodic cell of 576 atoms, 16.1 Å long along the line, has two straight dislocations of opposite sign. Each lies 20 Å from the nearest other, and the cell was strained to cancel its mean stress, except along the line. They were begun undissociated, and the cell is too small for widely split partials. The two cores are chemically unlike, and can carry opposite charges, which shifts each one's electrostatic potential. One dislocation takes the defect.", "method": "Plane-wave PAW DFT in our DFT code, at 0 K, with no vibrations or spin–orbit coupling. Every run has a cutoff of 330 eV (the middle of its fade, and below the program's default for many elements), with our DFT code's larger frozen core for As, and Gaussian smearing of 0.01 eV. r²SCAN relaxed the structures, at its own lattice. The values in HSE06 and a dielectric-dependent r²SCAN hybrid (12.1% exact exchange, which is 1/ε∞ in r²SCAN) are single points on those. Each supercell's energy follows our DFT code's search for lower electronic states, magnetic ones included. The reference is a perfect supercell of 576 atoms with the same length along the line. Forces are under 0.02 eV/Å, at the k-point (¼, ¼, ¼). Charged cells have Kumagai and Oba's correction, with r²SCAN's static permittivity (a mean of 10.3), and the two cells are aligned by the potential at the atoms farthest from the cores. A charge counts only where our own test finds its carriers bound to the defect, and not spread through the cell or along a core. A carrier that only a hybrid's own relaxation would trap is missed.", "search": "At the core the learned potential PET-MAD made 56 relaxations, from unlike sites and from random leaps. At each charge of the main search another learned potential relaxed 36 starts. DFT relaxed 24 structures: the lowest of those and some sites picked for their strain or bonding, and at other charges its own lowest and some with a bond opened. The perfect crystal was searched likewise, with 6 in DFT.", "known_errors": "This kind of calculation missed its small check against measurements. In Si, r²SCAN binds neutral O 44% and neutral B 90% more strongly than measured, and neutral Au 53% more weakly, though measurements average over sites. A weaker check of sites, mostly against images of nitride alloys, passed with 9 of 10: in eight cases in GaN, AlN and diamond (four from one experiment) r²SCAN puts the solute on the observed side of the core, as its size alone would, and in GaN it picks the dislocation that gathers more Al, but not the one that gathers more Mg. Binding energies in other hosts, and the charge levels, are unchecked. In 15 repeats, a cell with 1.8 times the atoms changed r²SCAN's binding by 0.025 eV (3%) on average, and by up to 0.08 eV (20%) for a charged dopant in GaAs. In 5, a longer line changed it by 0.016 eV (1%) on average. In 29 random cases, two searches from different seeds, one twice as wide and neither with exchanges of atoms, gave main values within 0.05 eV in 25. For a vacancy and an interstitial in SiC they differed by 0.6 and 0.7 eV (19 and 66%). In 6 cases the energy at some charge differed by over 0.1 eV, so the other charges and the levels are less sure. On 67 bindings in 14 semiconductors, r²SCAN in VASP differed by 0.024 eV (2%) on average, and at most by 0.18 eV (43%), for Cu in InP. That leaves out five in which VASP ended in another spin state, and those in which it gave no value. In 58 tests of r²SCAN, PBEsol and RPBE on small cells, these settings gave forces within 0.5% of those at 600 eV with the default cores.", "charge": {"at_the_core": 0, "in_the_perfect_crystal": 0}, "binding_energy_eV": {"r²SCAN": 1.04, "HSE06": 0.91, "dielectric-dependent r²SCAN hybrid": 1.07}, "agreement": "All find attraction. They span 0.16 eV, or 16% of their mean size.", "by_charge": {"+2": {"r²SCAN at the core": "changes the other dislocation's bonds, probably by passing carriers to it", "r²SCAN in the perfect crystal": "leaves holes in a band"}, "0": {"r²SCAN at the core": "2 As + 1 Al at 2.03–2.19 Å, 0.0 μB", "r²SCAN in the perfect crystal": "4 As at 2.17–2.18 Å, 0.0 μB", "binding_eV": {"r²SCAN": 1.04, "HSE06": 0.91}}, "−1": {"r²SCAN at the core": "2 As + 2 Al at 2.09–2.41 Å, 1.0 μB", "r²SCAN in the perfect crystal": "not calculated"}, "−2": {"r²SCAN at the core": "2 As + 2 Al at 2.10–2.23 Å, 0.0 μB, but not stable while the clean core is neutral, so the core itself may hold these carriers", "r²SCAN in the perfect crystal": "leaves electrons in a band"}}, "charge_levels": {"about": "Transitions between the charges that count, in eV above the perfect crystal's valence edge, so with no shallow, hydrogen-like ones. HSE06 has only the charges that r²SCAN makes stable in or near its gap, at the core or in the crystal. The core's are given only within the window in which the clean core stays neutral, as judged by the clean array's bands and by opening or forming a bond to trap two carriers, with like trials of one.", "r²SCAN": {"crystal's_gap": 1.81, "in_the_perfect_crystal": "none found", "window": [0.4, 1.21], "at_the_core": "none found", "binding_eV_with_the_Fermi_level_at_the_window's_ends": [1.04, 1.05]}, "HSE06": {"crystal's_gap": 2.09, "in_the_perfect_crystal": "none found", "window": [0.43, 1.48], "at_the_core": {"0/−1": 1.43}, "binding_eV_with_the_Fermi_level_at_the_window's_ends": [0.91, 0.99]}}, "by_place": {"about": "r²SCAN's binding at each unlike place that it relaxed, with the charge 0 there and in the perfect crystal.", "columns": ["x from the core's middle (Å)", "y", "the clean site's volume (% over the crystal's)", "nearest atoms", "binding (eV)"], "rows": [[-0.2, 1.1, 18.6, "2 As + 1 Al at 2.03–2.19 Å", 1.04], [2.2, 0.9, 0.7, "3 As + 1 Al at 2.13–2.21 Å", 0.89], [-0.3, 1.1, 18.6, "2 As + 2 Al at 2.10–2.13 Å", 0.79], [1.7, 4.0, -6.1, "4 As at 2.11–2.18 Å", 0.73], [-1.6, 4.1, -6.5, "4 As at 2.11–2.16 Å", 0.58], [-9.5, -9.4, 0.1, "4 As at 2.16–2.18 Å", 0.0, "between the dislocations"]]}, "structures_in_r²SCAN": {"about": "Of the main states. Atoms are given in Å from the guest, with z along the line, and at the core y normal to {111}. The crystal's nearest neighbours are 2.46 Å apart. A Löwdin charge depends on its basis, and suits only a comparison of the two places.", "clean_core": {"period_ang": 4.02, "in_8.03_ang_of_line": {"rings_of_3_4_5_or_7_atoms": {"5": 2, "7": 6}, "atoms_without_their_four_usual_neighbours": {"Al bonded to 1 Al and 2 As": 2, "Al bonded to 1 Al and 3 As": 2}}, "shortest_and_longest_bonds_ang": {"Al–As": [2.38, 2.64], "Al–Al": [2.53, 2.53]}, "least_and_greatest_bond_angle_deg": [92, 141]}, "at_the_core": {"ang_from_the_core's_middle": 1.1, "side": "the extra half-plane's (compressed)", "clean_site's_Voronoi_volume_percent_over_the_crystal's": 18.6, "clean_site's_neighbours": {"Al": 1, "As": 2}, "electron's_potential_energy_at_the_clean_site_over_the_far_atoms'_eV": -0.04, "nearest_atoms": "2 As + 1 Al at 2.03–2.19 Å", "ang_off_its_site": 0.16, "host_atoms_that_moved_over_0.3_bonds": 0, "Lowdin_charge_e": -0.33, "moment_added_to_the_cell_muB": 0.0, "atoms": ["B 0.00 0.00 0.00", "As -1.63 -1.20 -0.15", "As -0.24 1.89 -0.75", "Al 2.06 -0.27 0.71", "Al -1.41 2.82 1.26", "Al -3.08 -0.50 1.79", "Al 1.97 2.89 -0.93", "As 3.25 -1.38 -1.18", "As 2.97 1.99 1.05", "Al -3.09 -0.51 -2.17", "As -0.29 2.07 3.26", "Al -1.17 -3.71 0.20", "Al 0.05 -0.14 -3.99", "Al 2.43 -0.36 -3.20", "Al -1.41 2.79 -2.74", "Al 0.00 -0.09 4.27", "As -3.60 1.88 1.48", "As 3.12 -1.32 2.72"]}, "in_the_perfect_crystal": {"nearest_atoms": "4 As at 2.17–2.18 Å", "ang_off_its_site": 0.0, "host_atoms_that_moved_over_0.3_bonds": 0, "Lowdin_charge_e": -0.33, "moment_added_to_the_cell_muB": 0.0, "relaxation_volume_from_the_cell's_pressure_ang3": -20.9, "atoms": ["B 0.00 0.00 0.00", "As 0.00 2.17 0.00", "As -2.05 -0.73 0.00", "As 1.02 -0.72 -1.78", "As 1.02 -0.72 1.78", "Al -1.14 3.20 1.97", "Al -1.14 3.20 -1.97", "Al -3.39 0.01 1.97", "Al -3.39 0.01 -1.97", "Al 2.28 3.20 0.00", "Al -2.26 -3.21 0.00", "Al 1.13 -3.21 -1.96", "Al 1.13 -3.21 1.96", "Al 3.41 0.01 1.96", "Al 3.41 0.01 -1.96", "Al -0.01 0.00 3.94", "Al -0.01 0.00 -3.94"]}}, "run_times": ["r²SCAN relaxation of the host alone in the dipole's cell, with a search for lower electronic states, in our DFT code (576 atoms): 31 s on one H100.", "a search of a defect's sites and shapes, with the learned potential PET-MAD, 2 runs (576 atoms): 118 to 422 s each on 16 vCPUs (AMD EPYC, Intel Xeon).", "r²SCAN relaxation of the defect in the dipole's cell, with a search for lower electronic states, in our DFT code, 24 runs (576 atoms): 30 to 230 s each on one H100.", "relaxations with a learned potential, and not DFT, 7 runs (576 atoms): 2 to 13 s each on one shared H100.", "r²SCAN relaxation of the host after the guest has left, in the dipole's cell, with a search for lower electronic states, in our DFT code, 4 runs (576 atoms): 34 to 38 s each on one H100.", "HSE06 single point of the defect in the dipole's cell, with a search for lower electronic states, in our DFT code, 3 runs (576 atoms): 50 to 52 s each on one H100.", "HSE06 single point of the host alone in the dipole's cell, with a search for lower electronic states, in our DFT code (576 atoms): 49 s on one H100.", "r²SCAN relaxation of carriers that the clean core traps, in the dipole's cell, with a search for lower electronic states, in our DFT code, 6 runs (576 atoms): 59 to 169 s each on one H100.", "HSE06 single point of carriers that the clean core traps, in the dipole's cell, with a search for lower electronic states, in our DFT code, 3 runs (576 atoms): 52 to 53 s each on one H100.", "dielectric-dependent r²SCAN hybrid single point of the defect in the dipole's cell, with a search for lower electronic states, in our DFT code (576 atoms): 69 s on one H100.", "dielectric-dependent r²SCAN hybrid single point of the host alone in the dipole's cell, with a search for lower electronic states, in our DFT code (576 atoms): 70 s on one H100.", "r²SCAN relaxation of the host alone in the perfect supercell, with a search for lower electronic states, in our DFT code (576 atoms): 24 s on one H100.", "r²SCAN relaxation of the defect in the perfect supercell, with a search for lower electronic states, in our DFT code, 6 runs (576 atoms): 26 to 39 s each on one H100.", "HSE06 single point of the defect in the perfect supercell, with a search for lower electronic states, in our DFT code (576 atoms): 51 s on one H100.", "HSE06 single point of the host alone in the perfect supercell, with a search for lower electronic states, in our DFT code (576 atoms): 50 s on one H100.", "dielectric-dependent r²SCAN hybrid single point of the defect in the perfect supercell, with a search for lower electronic states, in our DFT code (576 atoms): 70 s on one H100.", "dielectric-dependent r²SCAN hybrid single point of the host alone in the perfect supercell, with a search for lower electronic states, in our DFT code (576 atoms): 72 s on one H100."]}